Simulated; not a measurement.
{"formula": "Sr3Ag4In4", "space_group": "Immm", "property": "surface energy and work function", "of": {"face": "(0 0 1)", "termination": "Ag, with 2 In at 0.73 Å beneath it as cut"}, "method": {"name": "r²SCAN on a slab", "program": "dft", "known_error": "In our r²SCAN tests, work functions were 0.2 eV too low on average and up to 0.7 (37 faces of 16 crystals), and five elements' mean surface energies within 21% of measurement; compounds' are untested."}, "notes": ["The surface stress is rough: in our test on one face of a metal, it went from 0.8 to 1.9 N/m with the mesh and the thickness.", "The cut breaks 10.9 Ag–In (2.98 Å), 10.9 Sr–Ag (3.39 Å) and 10.9 Sr–In (3.52 Å) bonds per nm², for the two new faces together.", "The slab is bare and stoichiometric. A learned potential (PET-OMat) chose its cut and starting positions, from which r²SCAN relaxed it. A reconstruction may have been missed, and no other thickness was tried."], "values": {"surface_energy_J_per_m2": 0.67, "work_function_eV": 3.88, "tensile_surface_stress_averaged_over_directions_N_per_m": 0.0, "outer_atoms_move_out_from_slab_middle_A": {"Ag": -0.36}}, "structure": {"cell": {"a": 4.697, "b": 7.832, "c": 15.77}, "sites": [["Sr", "2a", 0, 0, 0], ["Sr", "4j", 0.5, 0, 0.3722], ["Ag", "4h", 0, 0.1837, 0.5], ["Ag", "4i", 0, 0, 0.2169], ["In", "8l", 0, 0.3057, 0.3293]], "relaxed_in": "r²SCAN", "starting_structure": "a calculated one from the Alexandria database", "slab": {"atoms": 22, "thickness_A": 15.8, "surface_cell": {"a": 4.7, "b": 7.83, "gamma": 90.0}}}, "ground_state": {"method": "r²SCAN", "program": "dft", "energy_above_hull_meV_per_atom": 41, "magnetic_order": "none"}, "notes_on_the_results": {"notes": ["Another cut of this face gives 0.72 J/m²."]}, "run_times": {"this_property": ["The learned potential PET-OMat, first guess at the structure, which DFT may not use (11 atoms): 10 s on 4 vCPUs (AMD EPYC).", "The learned potential PET-OMat, screening and relaxations of candidate slabs, 3 runs (at most 112 atoms): from 44 s (1 face) to 5.4 min (13 faces) on 16 vCPUs, summing to 6.9 min.", "r²SCAN relaxation in a fixed cell, 4 runs (cell with vacuum): from 38 s (22 atoms, 40 k-points, 5 steps) to 2.5 min (44 atoms, 16 k-points, 5 steps) on 16 vCPUs (Intel Xeon), summing to 5.4 min.", "r²SCAN single point, 8 runs: from 29 s (11 atoms, 784 k-points) to 2.4 min (44 atoms, 36 k-points, cell with vacuum) on 16 vCPUs (Intel Xeon), summing to 10 min.", "Together these used 6.0 vCPU-hours.", "These runs were for 4 cuts of its faces together."]}}